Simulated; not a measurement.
{"material": "amorphous Ge₂₆Ag₇Se₄₅Te₂₂", "nominal_atomic_percent": {"Ag": 7.0, "Ge": 26.0, "Se": 45.0, "Te": 22.0}, "how_its_cells_were_made": "The learned potential PET-MAD-S 1.6 cooled 6 melts of about 100 atoms (starting temperature 1000 to 1100 K) at 7.5 to 8.3 K/ps, under 1 GPa and with its pressure corrected to DFT's, to 45% of their starting temperature, and then to 300 K in a few ps. VASP, in r²SCAN+rVV10 without spin, then relaxed each glass's atoms and volume at 0 K. The melts were cooled under a load, which was chosen to bring six trial glasses near their measured densities. So fast a quench leaves more disorder than a real glass has, and the composition may really crystallise or unmix.", "cell": "Number 3 of 6. One cell's values scatter about the glass's.", "atoms_in_the_cell": {"Ag": 6, "Ge": 26, "Se": 45, "Te": 22}, "structure": {"method": "A learned potential's quench, last relaxed in r²SCAN+rVV10 by our DFT code.", "cubic_cell_side_angstrom": 14.358, "positions_angstrom": {"Ag": [[3.06, 0.73, 12.91], [10.5, 10.06, 7.88], [5.38, 5.43, 14.23], [8.99, 0.53, 11.34], [0.48, 0.28, 14.16], [11.78, 2.44, 9.3]], "Ge": [[13.17, 8.64, 4.97], [7.34, 11.87, 5.06], [4.94, 14.16, 6.6], [11.32, 3.73, 2.51], [3.72, 11.18, 11.31], [10.85, 12.75, 6.03], [14.16, 10.92, 7.59], [1.39, 9.39, 0.85], [7.75, 5.19, 3.54], [10.95, 6.86, 10.6], [3.91, 6.08, 2.39], [0.84, 13.64, 9.84], [5.25, 5.8, 5.54], [1.94, 4.45, 13.61], [12.9, 11.42, 2.16], [8.86, 4.02, 10.0], [9.53, 10.61, 0.35], [12.47, 1.76, 5.25], [14.09, 8.44, 10.31], [4.47, 11.11, 4.57], [8.7, 7.43, 9.63], [3.14, 7.83, 12.24], [13.82, 6.34, 2.17], [7.92, 2.68, 0.84], [11.21, 13.38, 0.21], [4.58, 3.22, 2.09]], "Se": [[3.51, 8.79, 1.95], [1.59, 5.23, 1.53], [8.13, 9.44, 8.71], [1.78, 12.02, 8.37], [12.4, 7.96, 12.07], [13.17, 12.09, 5.66], [9.98, 12.73, 8.15], [13.93, 6.28, 4.47], [5.9, 10.46, 6.39], [3.05, 5.82, 4.67], [2.79, 1.77, 2.83], [8.66, 5.54, 8.18], [10.61, 0.4, 4.73], [2.05, 5.8, 11.62], [12.9, 14.0, 1.69], [4.0, 3.26, 13.76], [10.88, 4.51, 11.23], [10.19, 2.06, 1.21], [9.01, 12.89, 0.97], [4.8, 7.87, 13.85], [12.7, 10.39, 9.41], [0.89, 11.59, 1.45], [13.35, 2.75, 3.25], [6.3, 3.76, 4.79], [4.76, 13.88, 8.99], [11.37, 7.9, 6.64], [7.2, 14.11, 5.88], [1.44, 9.39, 12.84], [12.07, 5.32, 0.93], [2.78, 9.54, 4.15], [8.4, 9.96, 12.75], [4.79, 11.06, 13.54], [0.64, 8.93, 6.69], [7.74, 5.06, 1.1], [7.48, 12.78, 11.69], [6.4, 1.51, 2.17], [3.82, 8.89, 10.27], [7.05, 7.15, 11.28], [11.28, 0.47, 12.64], [3.37, 13.13, 5.15], [11.87, 11.12, 14.04], [13.59, 8.45, 1.23], [9.59, 11.19, 4.68], [7.08, 4.41, 11.66], [6.2, 11.52, 2.98]], "Te": [[9.69, 8.61, 1.88], [0.13, 12.65, 12.15], [5.39, 13.53, 13.45], [5.26, 3.31, 8.7], [8.68, 7.5, 13.48], [0.24, 0.58, 6.29], [3.93, 2.22, 6.47], [0.83, 3.24, 6.99], [6.83, 7.51, 4.24], [12.66, 6.73, 8.52], [6.23, 11.82, 9.71], [14.18, 2.92, 13.29], [7.16, 1.99, 12.8], [0.16, 2.99, 10.54], [4.56, 5.85, 8.09], [12.89, 14.19, 8.73], [12.36, 3.78, 6.91], [11.85, 12.79, 11.06], [10.14, 4.86, 4.51], [9.06, 1.72, 8.92], [2.42, 1.34, 10.27], [2.9, 14.15, 1.22]]}}, "density": {"method": "The volume that VASP's r²SCAN+rVV10 gave after the learned potential's quench.", "known_error": "It was about 4% under the measured density in 32 chalcogenide glasses and films.", "g_per_cm3": 4.99}, "thermal_conductivity": {"method": "Calculated by the harmonic theory of Allen and Feldman, in r²SCAN+rVV10 without spin, by our plane-wave PAW DFT code. That relaxed the cell's atoms again at its volume, to 0.003 eV/Å, and found its force constants by perturbation theory, at 420 eV and Γ. They were interpolated to 4×4×4 wavevectors, with the long-ranged forces of the Born charges. A mode's diffusivity sums its couplings to the others by the heat flux, and we gave that sum's delta function a Gaussian's standard deviation of 0.36 meV, which is four spacings of the lower half of the modes. The modes have Bose–Einstein statistics, and the structure is frozen at every temperature. Anharmonicity, the long free paths of sound waves, any electrons' heat and a film's interfaces are left out.", "known_error": "It usually reads low, and it failed its check on changes. For about 35 chalcogenide glasses and films at room temperature, it gave a median of about 0.75 of the measured value, and 0.6 to 1.15 for eight in ten. Most bulk selenides read about 0.7, as did Ge₂Sb₂Te₅, the best-measured film, while one laboratory's films and two Te-rich glasses mostly read high. It followed the changes among bulk Ge–Ga–Se glasses, but among like tellurides it did worse than assuming none. Other temperatures are unchecked, and many such glasses soften or crystallise below 600 K.", "at_300_k_w_per_m_k": 0.139, "along_x_y_and_z_at_300_k_w_per_m_k": [0.141, 0.165, 0.112], "by_temperature_w_per_m_k": {"100 K": 0.128, "150 K": 0.134, "200 K": 0.137, "250 K": 0.139, "300 K": 0.139, "400 K": 0.14, "500 K": 0.141, "600 K": 0.141}}, "dielectric_response": {"method": "Perturbation theory in r²SCAN+rVV10 by our DFT code, on one shifted k-point, with the ions' part from the harmonic modes at Γ. One soft mode can dominate that part in a cell.", "known_error": "These weren't checked against measurements, and defect levels in a quenched cell's gap can inflate them. In 99 chalcogenide cells the electronic constant was a median 6% above that of a method in VASP, and the static one 9%. In this cell, the program warned that the k-points may be too few for this response.", "electronic_dielectric_constant": 10.2, "static_dielectric_constant": 17.3, "mean_born_charges_e": {"Ag": 0.9, "Ge": 2.37, "Se": -1.51, "Te": 0.03}}, "run_times": ["r²SCAN+rVV10 relaxation, perturbation theory with a field and Allen–Feldman sums in our DFT code (99 atoms): 3,778 s on 16 vCPUs (AMD EPYC)."]}